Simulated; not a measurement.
{"formula": "Sc3ZrTi2N6", "space_group": "C2/m", "property": "orbital make-up of the electronic states", "method": {"name": "r²SCAN, with Löwdin's projections of the states", "program": "our DFT code", "known_error": "In our tests on 61 crystals, our DFT code and VASP agreed within 0.05 eV on a centre and 1 point on a share nine times in ten, but another choice of orbitals often changes a share by 10 to 60% of itself, and typically moves a centre by 0.1 eV, or by 0.3 for an early metal's d and 0.7 for a metal's p."}, "notes": ["Our DFT code projects the states on free atoms' orbitals, made orthogonal by Löwdin's method, and our own script averages over energy, so counts and shares are approximate.", "A shell's centre is the mean energy of the middle 80% of its filled states, over all its element's atoms, and its marks are the means around their 10% and 90% points. Its count includes its share of the bonds, so a formally empty shell has one too.", "What a shell has below the lowest energy that is counted, as in the 2s bands of N, O and F, is left out, so its count can be short.", "Energies are from the Fermi level, and states are counted down to −12 eV. A shell may have gaps between its marks, so its centre is a mean and needn't be a level. Weight in a distant band can pull a mark far out, and the centre too.", "Densities of states are of both spins, and are converged to about 5%, except beside narrow peaks and in dips. Those at the Fermi level are averaged over about 0.1 eV, so beside a steep edge they take in its tail.", "The rest of the states lies in shells that aren't named, such as most elements' outer s, or in no orbital, as between the atoms. Most metals' empty p shells aren't projected on, so their neighbours' counts and shares take in part of that weight.", "The d shell of Sc is wide enough to take in part of the neighbours' states, so its weight in the filled states and at the Fermi level can be too high."], "values": {"filled_shells": {"Sc 3d": {"electrons_per_atom": 1.5, "centre_eV": -4.12, "lower_mark_eV": -6.1, "upper_mark_eV": -0.8}, "Zr 4d": {"electrons_per_atom": 2.3, "centre_eV": -4.65, "lower_mark_eV": -6.5, "upper_mark_eV": -0.9}, "Ti 3d": {"electrons_per_atom": 2.4, "centre_eV": -3.82, "lower_mark_eV": -6.0, "upper_mark_eV": -0.3}, "N 2p": {"electrons_per_atom": 4.2, "centre_eV": -4.68, "lower_mark_eV": -6.2, "upper_mark_eV": -3.2}}, "states_at_the_fermi_level_per_eV_per_atom": 0.31, "mean_states_per_eV_per_atom_in_ranges_from_the_fermi_level": {"−1.5 to 0 eV": 0.15, "−0.3 to 0 eV": 0.27, "0 to 0.3 eV": 0.35, "0 to 1.5 eV": 0.46}, "shares_at_the_fermi_level_percent": {"Ti 3d": 51, "Sc 3d": 21, "N 2p": 15, "Zr 4d": 11, "the rest": 2}, "states_at_the_fermi_level_per_eV_per_atom_of_its_element": {"Sc 3d": 0.26, "Zr 4d": 0.41, "Ti 3d": 0.97, "N 2p": 0.094}}, "structure": {"cell": {"a": 5.405, "b": 9.357, "c": 5.433, "beta": 109.37}, "sites": [["Sc", "2a", 0, 0, 0], ["Sc", "4g", 0, 0.3323, 0], ["Zr", "2d", 0, 0.5, 0.5], ["Ti", "4h", 0, 0.1661, 0.5], ["N", "4i", 0.2393, 0, 0.7409], ["N", "8j", 0.2491, 0.1704, 0.2582]], "relaxed_in": "r²SCAN", "starting_structure": "a calculated one from the Alexandria database"}, "ground_state": {"method": "r²SCAN", "program": "our DFT code", "energy_above_hull_meV_per_atom": 33, "magnetic_order": "none"}, "notes_on_the_results": {"notes": ["Within 1.5 eV of the Fermi level the density of states, per eV and atom and averaged over about 0.1 eV, is highest (0.64) at +1.25 eV. Within 1.5 eV of the Fermi level it is lowest (0.057) at the lower end of that range."]}, "run_times": {"this_property": ["Our DFT code, r²SCAN single point with density of states (12 atoms, 448 k-points, 2,925-point k-mesh for the density of states): 41 s on 16 vCPUs (AMD EPYC)."]}}